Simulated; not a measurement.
{"formula": "CaRh3Ge2", "space_group": "P6/mmm", "property": "plasma frequency and Fermi velocity", "method": {"name": "r²SCAN", "program": "The DFT code and BoltzTraP2 26.3.1", "known_error": "In our tests on 28 metals, its plasma frequencies missed the measured ones by 13% in the median and were mostly too high, most of all in the magnets Fe and FeSn, at 1.7 and 2.6 times the measured."}, "notes": ["BoltzTraP2 interpolated the bands from 2550 irreducible k-points. The sums over the Fermi surface are at 300 K, without spin–orbit coupling. The plasma frequency is Drude's, unscreened. All electrons are taken to have one mean free path λ, which isn't calculated. Correlations that make electrons heavier are left out."], "values": {"plasma_frequency_eV": 5.47, "rms_fermi_velocity_1e5_m_per_s": 7.04, "resistivity_times_mean_free_path_1e-16_ohm_m2": 12.4, "lowest_plasma_frequency_eV": 3.18, "highest_plasma_frequency_eV": 8.35, "resistivity_times_mean_free_path_along_best_axis_1e-16_ohm_m2": 5.74, "resistivity_times_mean_free_path_along_worst_axis_1e-16_ohm_m2": 29.7}, "structure": {"cell": {"a": 5.635, "c": 3.715}, "sites": [["Ca", "1a", 0, 0, 0], ["Rh", "3g", 0.5, 0, 0.5], ["Ge", "2c", "1/3", "2/3", 0]], "relaxed_in": "r²SCAN", "starting_structure": "a calculated one from the Open Quantum Materials Database"}, "ground_state": {"method": "r²SCAN", "program": "dft", "energy_above_hull_meV_per_atom": 11, "magnetic_order": "none"}, "notes_on_the_results": {"notes": ["The plasma frequency is 3.18 eV in the ab plane and 8.35 along c, with a root mean square of 5.47. On their own k-mesh, these sums have 0.39 states per eV and atom at the Fermi level.", "The resistivity times λ is 29.7 × 10⁻¹⁶ Ω m² in the ab plane and 5.74 along c, with a harmonic mean of 12.4.", "The remaining notes are on the crystal's structure and ground state.", "The crystal lies 11 meV per atom above another structure of this formula, one from our own calculations in space group Imma."]}, "run_times": {"this_property": ["r²SCAN single point with band energies, 6 runs (6 atoms, 539 k-points): from 15 s (bands at 70 k-points) to 25 s (bands at 320 k-points) on 4 vCPUs (AMD EPYC), summing to 2.0 min.", "r²SCAN single point with band energies, 4 runs (6 atoms, 539 k-points): from 7 s (bands at 390 k-points) to 16 s (bands at 1,008 k-points) on 16 vCPUs (AMD EPYC), summing to 50 s.", "BoltzTraP2, band interpolation and Boltzmann transport, 5 runs (6 atoms, 4 bands): from 6 s (70 irreducible k-points) to 53 s (2,550 irreducible k-points) on 4 vCPUs (Intel Xeon), summing to 90 s.", "Together these used 27 vCPU-minutes."]}}